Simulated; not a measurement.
{"series": "A free film of Hf0.5Zr0.5O2 with faces that come from the fluorite cube's {111}, 5 layers of cations thick, at -3% biaxial strain, bare", "what_changes": "the phase and its face", "about": "These values are gathered from the members' own records, and the series may have further members that aren't given here. A pair of members is compared in the methods that have both. The methods disagree on it if two put it in opposite orders, each by more than any stated margin, and it's otherwise too close to tell if one is within that margin. Signs are counted likewise. A percentage is null where the mean size is within the margin. Agreement between methods doesn't show that they're right.", "quantities": [{"quantity": "the mean surface energy of its two faces, in J/m²", "methods_and_checks": ["Single points, in VASP unless another code is named, on r²SCAN+rVV10 structures that the learned potential PET-MAD searched, at 0 K with static nuclei. One-shot HSE06 is HSE06's energy and levels on r²SCAN+rVV10's orbitals, without self-consistency. r²SCAN+rVV10's bare surface energies, as means over Wulff shapes, against 17 measured on oxides, nearly all by calorimetry on powders: 28% off on average (our mark is 25%), and 7 are too large in size; the changes between them are 79% off (mark 50%), and 37 of 49 go the right way. This missed our marks. The measurements disagree too: monoclinic ZrO2 has 3.45 J/m² by its heat of solution (Radha et al., 2009), and 1.93 by that of adsorbing water (Drazin and Castro, 2015). r²SCAN+rVV10's shifts of the outer atoms, against 18 from diffraction on TiO2, Al2O3, MgO and ZnO: 64% off on average (our mark is 40%), and 12 are too large in size; 16 of 18 have the right sign. This missed our marks. A search with twice the effort, from another seed, found a lower form, by over 0.02 J/m², in 0 of 40 bare films that keep their phase. The largest gain was 0.00 J/m², or 0% of their mean surface energy. The records give the forms so found, but a film with no such start may have missed as much."], "members": [{"member": "antipolar orthorhombic (Pbca), (211)", "r²SCAN+rVV10": 1.391, "r²SCAN": 1.122, "PBEsol": 1.067, "LDA": 1.339, "one-shot HSE06": 1.008}, {"member": "monoclinic (P2₁/c), (-111)", "r²SCAN+rVV10": 1.323, "r²SCAN": 1.057, "PBEsol": 1.011, "LDA": 1.268, "one-shot HSE06": 0.924}, {"member": "monoclinic (P2₁/c), (111)", "r²SCAN+rVV10": 1.544, "r²SCAN": 1.288, "PBEsol": 1.249, "LDA": 1.519, "one-shot HSE06": 1.164}, {"member": "polar orthorhombic (Pca2₁), (111)", "note": "It has left its phase, as it was cut, and its middle fits the tetragonal (P4₂/nmc) crystal."}, {"member": "tetragonal (P4₂/nmc), (101)", "r²SCAN+rVV10": 1.394, "r²SCAN": 1.243, "PBEsol": 1.116, "LDA": 1.161, "one-shot HSE06": 1.144}], "agreement": {"margin": 0.02, "all methods": {"on_each_member's_sign": {"agree": 4, "disagree": 0}, "on_each_pair's_order": {"agree": 3, "disagree": 2, "too_close_to_tell": 1}}, "r²SCAN against r²SCAN+rVV10": {"on_each_member's_sign": {"agree": 4, "disagree": 0}, "on_each_pair's_order": {"agree": 5, "disagree": 0, "too_close_to_tell": 1}, "mean_difference": -0.235, "mean_absolute_difference_as_percent_of_the_mean_size": 16.7, "mean_absolute_difference_in_changes_between_members_as_percent_of_their_mean_size": 54.7}, "PBEsol against r²SCAN+rVV10": {"on_each_member's_sign": {"agree": 4, "disagree": 0}, "on_each_pair's_order": {"agree": 5, "disagree": 0, "too_close_to_tell": 1}, "mean_difference": -0.302, "mean_absolute_difference_as_percent_of_the_mean_size": 21.4, "mean_absolute_difference_in_changes_between_members_as_percent_of_their_mean_size": 23.3}, "LDA against r²SCAN+rVV10": {"on_each_member's_sign": {"agree": 4, "disagree": 0}, "on_each_pair's_order": {"agree": 4, "disagree": 1, "too_close_to_tell": 1}, "mean_difference": -0.0912, "mean_absolute_difference_as_percent_of_the_mean_size": 6.5, "mean_absolute_difference_in_changes_between_members_as_percent_of_their_mean_size": 94.1}, "one-shot HSE06 against r²SCAN+rVV10": {"on_each_member's_sign": {"agree": 4, "disagree": 0}, "on_each_pair's_order": {"agree": 4, "disagree": 0, "too_close_to_tell": 2}, "mean_difference": -0.353, "mean_absolute_difference_as_percent_of_the_mean_size": 25.0, "mean_absolute_difference_in_changes_between_members_as_percent_of_their_mean_size": 67.6}}}, {"quantity": "the film's energy over the compound's usual crystal, in meV per cation", "methods_and_checks": ["Single points, in VASP unless another code is named, on r²SCAN+rVV10 structures that the learned potential PET-MAD searched, at 0 K with static nuclei. One-shot HSE06 is HSE06's energy and levels on r²SCAN+rVV10's orbitals, without self-consistency. r²SCAN+rVV10's bare surface energies, as means over Wulff shapes, against 17 measured on oxides, nearly all by calorimetry on powders: 28% off on average (our mark is 25%), and 7 are too large in size; the changes between them are 79% off (mark 50%), and 37 of 49 go the right way. This missed our marks. The measurements disagree too: monoclinic ZrO2 has 3.45 J/m² by its heat of solution (Radha et al., 2009), and 1.93 by that of adsorbing water (Drazin and Castro, 2015). r²SCAN+rVV10's shifts of the outer atoms, against 18 from diffraction on TiO2, Al2O3, MgO and ZnO: 64% off on average (our mark is 40%), and 12 are too large in size; 16 of 18 have the right sign. This missed our marks. A search with twice the effort, from another seed, found a lower form, by over 0.02 J/m², in 0 of 40 bare films that keep their phase. The largest gain was 0.00 J/m², or 0% of their mean surface energy. The records give the forms so found, but a film with no such start may have missed as much."], "members": [{"member": "antipolar orthorhombic (Pbca), (211)", "r²SCAN+rVV10": 477.0, "r²SCAN": 436.7, "PBEsol": 399.5, "LDA": 419.6, "one-shot HSE06": 407.9}, {"member": "monoclinic (P2₁/c), (-111)", "r²SCAN+rVV10": 432.7, "r²SCAN": 379.8, "PBEsol": 341.7, "LDA": 366.0, "one-shot HSE06": 334.6}, {"member": "monoclinic (P2₁/c), (111)", "r²SCAN+rVV10": 512.0, "r²SCAN": 453.1, "PBEsol": 425.3, "LDA": 471.3, "one-shot HSE06": 411.6}, {"member": "polar orthorhombic (Pca2₁), (111)", "note": "It has left its phase, as it was cut, and its middle fits the tetragonal (P4₂/nmc) crystal.", "r²SCAN+rVV10": 479.9, "r²SCAN": 439.9, "PBEsol": 410.4, "LDA": 435.2, "one-shot HSE06": 418.3}, {"member": "tetragonal (P4₂/nmc), (101)", "r²SCAN+rVV10": 475.5, "r²SCAN": 437.0, "PBEsol": 405.1, "LDA": 427.0, "one-shot HSE06": 414.3}], "agreement": {"margin": 3.0, "all methods": {"on_each_member's_sign": {"agree": 5, "disagree": 0}, "on_each_pair's_order": {"agree": 5, "disagree": 1, "too_close_to_tell": 4}}, "r²SCAN against r²SCAN+rVV10": {"on_each_member's_sign": {"agree": 5, "disagree": 0}, "on_each_pair's_order": {"agree": 7, "disagree": 0, "too_close_to_tell": 3}, "mean_difference": -46.1, "mean_absolute_difference_as_percent_of_the_mean_size": 9.7, "mean_absolute_difference_in_changes_between_members_as_percent_of_their_mean_size": 32.9}, "PBEsol against r²SCAN+rVV10": {"on_each_member's_sign": {"agree": 5, "disagree": 0}, "on_each_pair's_order": {"agree": 8, "disagree": 0, "too_close_to_tell": 2}, "mean_difference": -79.0, "mean_absolute_difference_as_percent_of_the_mean_size": 16.6, "mean_absolute_difference_in_changes_between_members_as_percent_of_their_mean_size": 36.4}, "LDA against r²SCAN+rVV10": {"on_each_member's_sign": {"agree": 5, "disagree": 0}, "on_each_pair's_order": {"agree": 8, "disagree": 0, "too_close_to_tell": 2}, "mean_difference": -51.6, "mean_absolute_difference_as_percent_of_the_mean_size": 10.9, "mean_absolute_difference_in_changes_between_members_as_percent_of_their_mean_size": 39.7}, "one-shot HSE06 against r²SCAN+rVV10": {"on_each_member's_sign": {"agree": 5, "disagree": 0}, "on_each_pair's_order": {"agree": 6, "disagree": 1, "too_close_to_tell": 3}, "mean_difference": -78.1, "mean_absolute_difference_as_percent_of_the_mean_size": 16.4, "mean_absolute_difference_in_changes_between_members_as_percent_of_their_mean_size": 70.5}}}, {"quantity": "the film's gap, in eV", "methods_and_checks": ["Single points, in VASP unless another code is named, on r²SCAN+rVV10 structures that the learned potential PET-MAD searched, at 0 K with static nuclei. One-shot HSE06 is HSE06's energy and levels on r²SCAN+rVV10's orbitals, without self-consistency. The crystals' ionisation energies in HSE06, one-shot or self-consistent, against 9 from photoemission on oxides and GaN: 7% off on average (our mark is 10%), and 3 are too large in size; the changes between them are 71% off (mark 50%), and 24 of 27 go the right way. This missed our marks. A search with twice the effort, from another seed, found a lower form, by over 0.02 J/m², in 0 of 40 bare films that keep their phase. The largest gain was 0.00 J/m², or 0% of their mean surface energy. The records give the forms so found, but a film with no such start may have missed as much. One-shot gaps are wider than self-consistent ones by 10% in TiO2, 32% in CeO2, and within 5% of them in our other compounds that had both."], "members": [{"member": "antipolar orthorhombic (Pbca), (211)", "r²SCAN+rVV10": 4.11, "one-shot HSE06": 5.32}, {"member": "monoclinic (P2₁/c), (-111)", "r²SCAN+rVV10": 4.22, "one-shot HSE06": 5.43}, {"member": "monoclinic (P2₁/c), (111)", "r²SCAN+rVV10": 4.6, "one-shot HSE06": 5.81}, {"member": "polar orthorhombic (Pca2₁), (111)", "note": "It has left its phase, as it was cut, and its middle fits the tetragonal (P4₂/nmc) crystal.", "r²SCAN+rVV10": 4.39, "one-shot HSE06": 5.64}, {"member": "tetragonal (P4₂/nmc), (101)", "r²SCAN+rVV10": 4.22, "one-shot HSE06": 5.45}], "agreement": {"margin": 0.05, "one-shot HSE06 against r²SCAN+rVV10": {"on_each_member's_sign": {"agree": 5, "disagree": 0}, "on_each_pair's_order": {"agree": 9, "disagree": 0, "too_close_to_tell": 1}, "mean_difference": 1.22, "mean_absolute_difference_as_percent_of_the_mean_size": 28.4, "mean_absolute_difference_in_changes_between_members_as_percent_of_their_mean_size": 8.7}}}, {"quantity": "the crystal's ionisation energy through the film's faces, as their mean, in eV", "methods_and_checks": ["Single points, in VASP unless another code is named, on r²SCAN+rVV10 structures that the learned potential PET-MAD searched, at 0 K with static nuclei. One-shot HSE06 is HSE06's energy and levels on r²SCAN+rVV10's orbitals, without self-consistency. The crystals' ionisation energies in HSE06, one-shot or self-consistent, against 9 from photoemission on oxides and GaN: 7% off on average (our mark is 10%), and 3 are too large in size; the changes between them are 71% off (mark 50%), and 24 of 27 go the right way. This missed our marks. A search with twice the effort, from another seed, found a lower form, by over 0.02 J/m², in 0 of 40 bare films that keep their phase. The largest gain was 0.00 J/m², or 0% of their mean surface energy. The records give the forms so found, but a film with no such start may have missed as much. One-shot gaps are wider than self-consistent ones by 10% in TiO2, 32% in CeO2, and within 5% of them in our other compounds that had both."], "members": [{"member": "antipolar orthorhombic (Pbca), (211)", "r²SCAN+rVV10": 7.39, "one-shot HSE06": 8.15}, {"member": "monoclinic (P2₁/c), (-111)", "r²SCAN+rVV10": 7.6, "one-shot HSE06": 8.34}, {"member": "monoclinic (P2₁/c), (111)", "r²SCAN+rVV10": 7.58, "one-shot HSE06": 8.32}, {"member": "polar orthorhombic (Pca2₁), (111)", "note": "It has left its phase, as it was cut, and its middle fits the tetragonal (P4₂/nmc) crystal."}, {"member": "tetragonal (P4₂/nmc), (101)", "r²SCAN+rVV10": 7.7, "one-shot HSE06": 8.42}], "agreement": {"margin": 0.05, "one-shot HSE06 against r²SCAN+rVV10": {"on_each_member's_sign": {"agree": 4, "disagree": 0}, "on_each_pair's_order": {"agree": 5, "disagree": 0, "too_close_to_tell": 1}, "mean_difference": 0.74, "mean_absolute_difference_as_percent_of_the_mean_size": 9.8, "mean_absolute_difference_in_changes_between_members_as_percent_of_their_mean_size": 12.6}}}, {"quantity": "the mean surface stress, in N/m", "methods_and_checks": ["Single points, in VASP unless another code is named, on r²SCAN+rVV10 structures that the learned potential PET-MAD searched, at 0 K with static nuclei. One-shot HSE06 is HSE06's energy and levels on r²SCAN+rVV10's orbitals, without self-consistency. It hasn't been checked against measurements. A search with twice the effort, from another seed, found a lower form, by over 0.02 J/m², in 0 of 40 bare films that keep their phase. The largest gain was 0.00 J/m², or 0% of their mean surface energy. The records give the forms so found, but a film with no such start may have missed as much."], "members": [{"member": "antipolar orthorhombic (Pbca), (211)", "r²SCAN+rVV10": 5.71}, {"member": "monoclinic (P2₁/c), (-111)", "r²SCAN+rVV10": 4.58}, {"member": "monoclinic (P2₁/c), (111)", "r²SCAN+rVV10": 5.21}, {"member": "polar orthorhombic (Pca2₁), (111)", "note": "It has left its phase, as it was cut, and its middle fits the tetragonal (P4₂/nmc) crystal."}, {"member": "tetragonal (P4₂/nmc), (101)", "r²SCAN+rVV10": -0.96}]}, {"quantity": "the vacuum's level beside the polarisation's negative face, over that beside its positive one, in eV", "methods_and_checks": ["Single points, in VASP unless another code is named, on r²SCAN+rVV10 structures that the learned potential PET-MAD searched, at 0 K with static nuclei. One-shot HSE06 is HSE06's energy and levels on r²SCAN+rVV10's orbitals, without self-consistency. It hasn't been checked against measurements. A search with twice the effort, from another seed, found a lower form, by over 0.02 J/m², in 0 of 40 bare films that keep their phase. The largest gain was 0.00 J/m², or 0% of their mean surface energy. The records give the forms so found, but a film with no such start may have missed as much."], "members": [{"member": "polar orthorhombic (Pca2₁), (111)", "note": "It has left its phase, as it was cut, and its middle fits the tetragonal (P4₂/nmc) crystal.", "r²SCAN+rVV10": -0.37, "r²SCAN": -0.37, "PBEsol": -0.35, "LDA": -0.35}, {"member": "tetragonal (P4₂/nmc), (101)", "r²SCAN+rVV10": 0.56, "r²SCAN": 0.56, "PBEsol": 0.52, "LDA": 0.52}], "agreement": {"margin": 0.05, "all methods": {"on_each_member's_sign": {"agree": 2, "disagree": 0}, "on_each_pair's_order": {"agree": 1, "disagree": 0}}, "r²SCAN against r²SCAN+rVV10": {"on_each_member's_sign": {"agree": 2, "disagree": 0}, "on_each_pair's_order": {"agree": 1, "disagree": 0}, "mean_difference": 0.0, "mean_absolute_difference_as_percent_of_the_mean_size": 0.0, "mean_absolute_difference_in_changes_between_members_as_percent_of_their_mean_size": 0.0}, "PBEsol against r²SCAN+rVV10": {"on_each_member's_sign": {"agree": 2, "disagree": 0}, "on_each_pair's_order": {"agree": 1, "disagree": 0}, "mean_difference": -0.01, "mean_absolute_difference_as_percent_of_the_mean_size": 6.5, "mean_absolute_difference_in_changes_between_members_as_percent_of_their_mean_size": 6.5}, "LDA against r²SCAN+rVV10": {"on_each_member's_sign": {"agree": 2, "disagree": 0}, "on_each_pair's_order": {"agree": 1, "disagree": 0}, "mean_difference": -0.01, "mean_absolute_difference_as_percent_of_the_mean_size": 6.5, "mean_absolute_difference_in_changes_between_members_as_percent_of_their_mean_size": 6.5}}}]}